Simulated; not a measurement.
{"formula": "KSn2I5", "space_group": "I4/mcm", "property": "large polarons", "method": {"name": "r²SCAN+rVV10, by Fröhlich's model and Feynman's solution of it, from the band masses, the Born charges and the vibrations at Γ, with the response to a field in r²SCAN", "program": "dft", "known_error": "In our tests on six simple semiconductors and halides, the electrons' coupling lay within 20% of the value that follows from measurements in five (listed by Devreese, arXiv:cond-mat/0004497) and was half of it in CuCl (whose measured phonon we took from memory), and holes, edges of d or f bands and compounds of Pb, Bi or Po weren't tested."}, "notes": ["The values leave out spin–orbit coupling.", "The remaining notes are on the crystal's structure and ground state.", "The gap of a halide in r²SCAN+rVV10 is typically 25 to 35% too narrow, by our tests.", "With spin–orbit coupling a gap in r²SCAN+rVV10 is usually too narrow, so it needn't be nearer the real one than the gap without."], "caution": "Some of these results are doubtful; see the notes after them.", "values": {"electron_frohlich_coupling": null, "electron_polaron_binding_meV": null, "electron_polaron_mass_m_e": null, "hole_frohlich_coupling": null, "hole_polaron_binding_meV": null, "hole_polaron_mass_m_e": null, "mean_longitudinal_polar_phonon_meV": null}, "structure": {"cell": {"a": 8.832, "c": 15.467}, "sites": [["K", "4a", 0, 0, 0.25], ["Sn", "8h", 0.1759, 0.6759, 0], ["I", "4c", 0, 0, 0], ["I", "16l", 0.1588, 0.6588, 0.3603]], "relaxed_in": "r²SCAN+rVV10", "starting_structure": "a calculated one from the Materials Project"}, "ground_state": {"method": "r²SCAN+rVV10", "program": "dft", "energy_above_hull_meV_per_atom": 4, "magnetic_order": "none"}, "notes_on_the_results": {"notes": ["A vibration at Γ is imaginary, at 31i cm⁻¹, so the crystal would distort. That vibration's kinetic energy is 74% Sn and 26% I. The model can't be solved with that vibration. ε∞, which doesn't depend on the vibrations, is 6.05."]}, "run_times": {"this_property": ["r²SCAN+rVV10 finite-difference Γ-point phonons with their ground state (16 atoms, 3×3×3 k-mesh): 72 s on 16 vCPUs (AMD EPYC).", "r²SCAN DFPT permittivity and Born charges with their ground state (16 atoms, 3×3×3 k-mesh, 4×4×4 k-mesh for the density and further k-points of its own for the field's response): 57 s on 16 vCPUs (AMD EPYC).", "r²SCAN+rVV10 single point with band energies, 2 runs (16 atoms, 16 k-points): 25 s (bands at 49 k-points) and 54 s (bands at 197 k-points) on 16 vCPUs (AMD EPYC).", "r²SCAN+rVV10 single point with band energies, 4 runs (16 atoms, 16 k-points): from 9 s (bands at 1 k-point) to 16 s (bands at 10 k-points) on 4 vCPUs (AMD EPYC), summing to 53 s.", "Together these used 59 vCPU-minutes."]}}